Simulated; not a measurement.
{"formula": "ErAuIn", "space_group": "P-62m", "property": "plasma frequency and Fermi velocity", "method": {"name": "r²SCAN", "program": "Our DFT code and BoltzTraP2 26.3.1", "known_error": "In our tests on 28 metals, its plasma frequencies missed the measured ones by 13% in the median and were mostly too high, most of all in the magnets Fe and FeSn, at 1.7 and 2.6 times the measured."}, "notes": ["BoltzTraP2 interpolated the bands from 1464 irreducible k-points. The sums over the Fermi surface are at 300 K, without spin–orbit coupling. The plasma frequency is Drude's, unscreened. All electrons are taken to have one mean free path λ, which isn't calculated. Correlations that make electrons heavier are left out.", "The remaining notes are on the crystal's structure and ground state.", "Er is calculated as trivalent, with its 4f electrons held in the core, so their moment and levels are left out. Its PAW file is pslibrary's, regenerated with an added f projector that was set by agreement with VASP.", "The ground state's values with spin–orbit coupling are our DFT code's without it, plus the changes that VASP finds in r²SCAN, since our DFT code can't add it with our PAW files that hold 4f electrons in the core."], "caution": "The crystal's structure or ground state is in some doubt; see the notes after the results.", "values": {"plasma_frequency_eV": 3.54, "rms_fermi_velocity_1e5_m_per_s": 5.98, "resistivity_times_mean_free_path_1e-16_ohm_m2": 25.0, "lowest_plasma_frequency_eV": 1.8, "highest_plasma_frequency_eV": 5.57, "resistivity_times_mean_free_path_along_best_axis_1e-16_ohm_m2": 10.8, "resistivity_times_mean_free_path_along_worst_axis_1e-16_ohm_m2": 72.2}, "structure": {"cell": {"a": 7.702, "c": 3.885}, "sites": [["Er", "3f", 0.4027, 0, 0], ["Au", "1a", 0, 0, 0], ["Au", "2d", "1/3", "2/3", 0.5], ["In", "3g", 0.7365, 0, 0.5]], "relaxed_in": "r²SCAN", "starting_structure": "a measured one from the Crystallography Open Database"}, "ground_state": {"method": "r²SCAN", "program": "our DFT code", "energy_above_hull_meV_per_atom": 0, "magnetic_order_without_4f_moments": "none"}, "notes_on_the_results": {"notes": ["The plasma frequency is 1.80 eV in the ab plane and 5.57 along c, with a root mean square of 3.54. On their own k-mesh, these sums have 0.30 states per eV and atom at the Fermi level.", "The resistivity times λ is 72.2 × 10⁻¹⁶ Ω m² in the ab plane and 10.8 along c, with a harmonic mean of 25.0.", "The remaining notes are on the crystal's structure and ground state.", "Learned potentials relaxed some other structures of this formula and put them higher, and DFT didn't calculate them, so one may still be lower."]}, "run_times": {"this_property": ["Our DFT code, r²SCAN single point with band energies, 2 runs (9 atoms, 250 k-points): 45 s (bands at 49 k-points) and 69 s (bands at 108 k-points) on 4 vCPUs (AMD EPYC).", "Our DFT code, r²SCAN single point with band energies, 7 runs (9 atoms, 250 k-points): from 18 s (bands at 320 k-points) to 58 s (bands at 1,464 k-points) on 16 vCPUs (AMD EPYC), summing to 3.2 min.", "BoltzTraP2, band interpolation and Boltzmann transport, 5 runs (9 atoms, 5 bands): from 6 s (247 irreducible k-points) to 33 s (1,464 irreducible k-points) on 4 vCPUs (AMD EPYC), summing to 65 s.", "Together these used 63 vCPU-minutes."]}}